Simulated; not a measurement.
{"formula": "Ba3Te4O11", "space_group": "P-1", "property": "Seebeck coefficient against doping and temperature", "of": {"carriers": "holes"}, "method": {"name": "Boltzmann equation at a constant relaxation time, on HSE06's bands with spin–orbit coupling, as our own script fitted them to its levels and r²SCAN's", "program": "The DFT code and BoltzTraP2 26.3.1", "known_error": "In our only tests with gaps over 1 eV in r²SCAN, on three oxides and TiCoSb, whose gaps reach 2.2 eV, it fell short of all 14 measured coefficients, typically by a third. Our checks add no k-points between the lines that a note describes, so a value can occasionally be off by several times what they show, above all where many bands cross near an edge, as in a supercell."}, "notes": ["Each mass is that of one parabolic band with as many holes and the same conductivity or Seebeck coefficient.", "The values without an axis are for grains of all orientations side by side. In so low a symmetry the axes are the conductivity's principal ones, which are found anew at each doping and temperature.", "While one sign of carrier conducts, the coefficient depends on how the relaxation time changes with energy, and not on its length. The second set of values has scattering in proportion to the density of states, which in doped crystals missed measurements by more, nearly always falling short, and sometimes had the wrong sign.", "The highest power factor is sought among the dopings of 10¹⁷ to 10²¹ per cm³ that give the coefficient the carriers' own sign, and leave the Fermi level within 0.5 eV of the gap.", "Doping only moves the Fermi level in the static crystal's bands, which is crude at 10²¹ per cm³. Phonon drag and polarons are left out, and whether the crystal can be so doped or so heated isn't calculated.", "The remaining notes are on the crystal's structure and ground state.", "The gap in r²SCAN is typically 20 to 30% too narrow, by our tests."], "caution": "Some of these results are doubtful; see the notes after them.", "structure": {"cell": {"a": 7.948, "b": 9.518, "c": 10.079, "alpha": 97.93, "beta": 110.9, "gamma": 103.06}, "sites": [["Ba", "2i", 0.1416, 0.4089, 0.1767], ["Ba", "2i", 0.2839, 0.5432, 0.6269], ["Ba", "2i", 0.3097, 0.015, 0.1131], ["Te", "2i", 0.0497, 0.7596, 0.2829], ["Te", "2i", 0.0776, 0.8773, 0.7029], ["Te", "2i", 0.4391, 0.1935, 0.5387], ["Te", "2i", 0.4716, 0.3078, 0.943], ["O", "2i", 0.0039, 0.0573, 0.1535], ["O", "2i", 0.0581, 0.6771, 0.1082], ["O", "2i", 0.0657, 0.602, 0.3721], ["O", "2i", 0.1474, 0.2787, 0.4129], ["O", "2i", 0.2097, 0.7601, 0.8051], ["O", "2i", 0.264, 0.3518, 0.8104], ["O", "2i", 0.334, 0.8658, 0.3606], ["O", "2i", 0.4, 0.3156, 0.1], ["O", "2i", 0.405, 0.1023, 0.8787], ["O", "2i", 0.4612, 0.6075, 0.3608], ["O", "2i", 0.4817, 0.2069, 0.372]], "relaxed_in": "r²SCAN", "starting_structure": "a measured one from the Crystallography Open Database"}, "values": {"net_doping_per_cm3": [1e+18, 1e+19, 1e+20, 1e+21], "seebeck_coefficient_microvolt_per_K": {"300 K": [720, 522, 323, 124], "600 K": [758, 560, 361, 157], "900 K": [770, 572, 372, 166]}, "seebeck_coefficient_with_scattering_by_density_of_states_microvolt_per_K": {"300 K": [728, 529, 333, 152], "600 K": [774, 575, 376, 173], "900 K": [785, 587, 388, 182]}, "seebeck_coefficient_by_axis_microvolt_per_K": {"best conducting": {"300 K": [732, 533, 335, 140], "600 K": [772, 573, 374, 170], "900 K": [777, 579, 380, 172]}, "second": {"300 K": [707, 509, 310, 104], "600 K": [739, 541, 342, 135], "900 K": [755, 557, 358, 152]}, "third": {"300 K": [702, 503, 303, 89], "600 K": [726, 527, 328, 119], "900 K": [753, 554, 355, 154]}}, "conductivity_over_relaxation_time_1e18_per_ohm_m_s": {"300 K": [0.0028, 0.028, 0.27, 2.2], "600 K": [0.0019, 0.019, 0.19, 1.7], "900 K": [0.0015, 0.015, 0.15, 1.4]}, "conductivity_over_relaxation_time_by_axis_1e18_per_ohm_m_s": {"best conducting": {"300 K": [0.0049, 0.049, 0.48, 4.1], "600 K": [0.0038, 0.038, 0.37, 3.5], "900 K": [0.0031, 0.031, 0.31, 2.9]}, "second": {"300 K": [0.0019, 0.019, 0.19, 1.5], "600 K": [0.0012, 0.012, 0.11, 0.96], "900 K": [0.00085, 0.0085, 0.084, 0.72]}, "third": {"300 K": [0.0016, 0.016, 0.15, 1.1], "600 K": [0.00086, 0.0086, 0.084, 0.67], "900 K": [0.0006, 0.006, 0.059, 0.49]}}, "fermi_level_below_the_valence_band_top_eV": {"300 K": [-0.17, -0.11, -0.05, 0.02], "600 K": [-0.38, -0.26, -0.14, -0.01], "900 K": [-0.6, -0.42, -0.24, -0.05]}, "conductivity_mass_in_electron_masses": {"300 K": [10, 10, 10, 13], "600 K": [15, 15, 15, 17], "900 K": [18, 18, 19, 21]}, "seebeck_mass_in_electron_masses": {"300 K": [5.8, 5.8, 5.7, 4.7], "600 K": [3.9, 3.9, 3.8, 3.3], "900 K": [2.8, 2.8, 2.8, 2.4]}, "highest_power_factor_over_relaxation_time_1e10_W_per_m_K2_s": {"300 K": 4.2, "600 K": 4.5, "900 K": 4.0}, "doping_at_that_power_factor_per_cm3": {"300 K": 4e+20, "600 K": 7e+20, "900 K": 7e+20}, "seebeck_coefficient_at_that_power_factor_microvolt_per_K": {"300 K": 197, "600 K": 196, "900 K": 199}, "gap_of_these_bands_eV": 4.43}, "ground_state": {"method": "r²SCAN", "program": "dft", "energy_above_hull_meV_per_atom": 0, "magnetic_order": "none"}, "notes_on_the_results": {"notes": ["The holes are so heavy that they may hop rather than move in bands, which the calculation assumes.", "The bands are r²SCAN's, corrected by a fit to HSE06's own levels at 36 k-points. Near the edges the fit misses a point that is left out of it by about 2 meV, on average.", "The bands have a gap of 4.43 eV, against a gap of 3.67 eV in r²SCAN with spin–orbit coupling.", "Within 0.3 eV of their top, the valence bands have maxima at a point near k = (0.2, −0.46, 0.33) (2 valleys) and at the zone-boundary point k = (0, 0.5, −0.5) (one valley, 0.07 eV lower). Here k is in the reciprocal axes of the conventional cell. Valleys with a barrier of under 15 meV between them count as one. Where two bands cross, the interpolation can make the crossing look like a valley.", "The sums count the calculated bands' states within 1.2 eV of the band edges, with BoltzTraP2's limit on the Fermi function's argument (fd._FD_XMAX) set to 60. For the second set, our script finds the mean squared velocity at each energy in bins of 0.005 meV, on up to eight randomly shifted k-meshes.", "BoltzTraP2 interpolated the bands from 1,250 k-points that symmetry leaves distinct, and misses further points near the edges by about 1 meV. The crystal's lattice planes lie up to 9.1 Å apart, so each k-point near a band edge was put on a line of 16 across the zone, at right angles to those planes. As a check, the sums were repeated with lines of half as many, and with a Fourier series that is smoother from one line to the next, each time with other random shifts. That changes the given tables of Seebeck coefficients and conductivities by 3% or less, with a coefficient's size taken as at least 86 μV/K and at most 500."]}, "run_times": {"this_property": ["r²SCAN+SOC single point with band energies, 5 runs (36 atoms, 18 k-points): from 41 s (bands at 6 k-points) to 2.5 min (bands at 43 k-points) on 16 vCPUs (Intel Xeon), summing to 8.8 min.", "Gaussian-process model of a hybrid's correction to the bands, 3 runs: 1 to 2 s each on 4 vCPUs (AMD EPYC), summing to 5 s.", "HSE06+SOC single point with band energies, 5 runs (36 atoms, 8 k-points, bands at 6 k-points, light settings): 2.2 to 8.9 min each on 32 vCPUs, summing to 32 min.", "r²SCAN+SOC single point with band energies, 24 runs (36 atoms, 18 k-points): from 1.9 min to 8.3 min (both of those: bands at 48 k-points) on 16 vCPUs (Intel Xeon), summing to 1.9 h.", "BoltzTraP2, band interpolation and Boltzmann transport, 3 runs (36 atoms, 24 bands): from 23 s (626 irreducible k-points) to 31 s (1,250 irreducible k-points) on 4 vCPUs (AMD EPYC), summing to 81 s.", "BoltzTraP2, band interpolation and search for valleys (36 atoms, 24 bands, 99 irreducible k-points): 3 s on 4 vCPUs (AMD EPYC).", "Together these used 50 vCPU-hours."]}}